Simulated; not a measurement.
{"material": "amorphous Nb₀.₆Hf₀.₄O₂.₃ on GaN", "family": "amorphous insulators on GaN and silicon carbide", "design": {"channel": "GaN", "host": "Nb", "guest": "Hf", "share": 0.4, "nitrogen": 0}, "what": "one cell of amorphous Nb₀.₆Hf₀.₄O₂.₃", "formula": "Hf12Nb18O69", "method": "Quenched from the melt with the learned potential PET-MAD, which also gave the vibrations, and relaxed with its cell in r²SCAN (our DFT code). The gap with vibrations is from one snapshot, so its difference from the gap at rest is noisy. A gap is at Γ. It passes over one filled level for every 20 anions, and up to as many empty ones that are spread over fewer than ten atoms. The number of empty levels that are passed over is 1 in r²SCAN, 1 in HSE06, and in dielectric-dependent PBE0 1 at rest and 2 in the snapshot. So those four gaps may not all end on the same level. With 1 empty level passed over in each, and the same filled ones, the gaps would be 3.66, 4.71, 5.28 and 5.10 eV. Our DFT code is version 0.2.0, and VASP is version 6.6.1, in our patched build r10. PET-MAD gives forces in two ways, as the gradient of its energy and by a quicker direct prediction, which needn't agree with it. This cell was quenched with the gradient, and the glasses in the method's own check against measurements with the direct forces. The optical permittivity is from r²SCAN in VASP.", "check_against_measurements": {"summary": "Barriers for holes were compared with 18 photoemission values from three groups, mostly of simple oxides on GaN. A change of insulator within one group's values was 0.63 eV off, against 1.03 eV for predicting no change, but among the metal oxides alone it was hardly better than predicting no change. Barriers for electrons failed the same check (1.6 eV off, no better than no change), and oxynitrides, the interface's own dipole and the other properties are unchecked.", "properties": {"barrier for holes": {"bar": "missed, with an error in a change of 0.63 eV, where 0.5 was allowed and predicting no change gives 1.03", "least_change_taken_as_resolved": "0.65 eV"}}, "failed": {"barrier for electrons": "an error in a change of 1.63 eV, against a bar of 0.50 and 1.60 for predicting no change"}}, "known_limit": "Against 12 measured cases on GaN and SiC, ten of this method's conduction edges were within about 0.8 eV, as often high as low. MgO's was about 3 eV too low, and that of an oxide of Al and Ti 1.5 eV too high. So a change in the barrier for electrons between insulators was no better than predicting none.", "caveats": ["By our own rule, a cell is partly crystallised if its cations' strongest Bragg peak is over half a perfect crystal's. Glassy ones have 0.15 to 0.4 of it, and some lie between.", "The hybrid's gaps of these glasses can miss those of real films by about 2 eV either way. Silica's is 9.9 eV against a measured 8.9 (Afanas'ev and Stesmans, 2000), and MgO's barriers on GaN are 2.3 eV for holes and 0.1 for electrons, against a measured 1.2 and 2.8 (Supardan and colleagues, 2019)."], "quench_ps": 13.8, "partly_crystallised": false, "density_g_cm3": 5.734, "optical_permittivity_zz": 4.373, "gap_ev": {"r2scan": 3.663, "hse06": 4.709, "dielectric_dependent_pbe0": 5.28, "dielectric_dependent_pbe0_with_vibrations": 5.148}, "cations": {"Hf": {"anions_around": 5.917, "median_bond_angstrom": 2.068}, "Nb": {"anions_around": 5.944, "median_bond_angstrom": 1.985}}, "largest_force_left_ev_angstrom": 0.037, "structure_from_learned_potential": {"lattice_angstrom": [[11.395, 0.0, 0.0], [0.0, 11.395, 0.0], [0.0, 0.0, 11.395]], "sites_fractional": [["O", 0.6779, 0.4235, 0.5398], ["Hf", 0.5174, 0.8314, 0.9275], ["Nb", 0.3926, 0.5484, 0.6032], ["Hf", 0.8828, 0.2061, 0.2713], ["O", 0.7744, 0.877, 0.3324], ["O", 0.3949, 0.0664, 0.165], ["O", 0.878, 0.8726, 0.0834], ["Hf", 0.0425, 0.9114, 0.1659], ["Hf", 0.6604, 0.5451, 0.4174], ["O", 0.8926, 0.4783, 0.9867], ["O", 0.2148, 0.1423, 0.5782], ["O", 0.4737, 0.5004, 0.446], ["Nb", 0.1029, 0.2531, 0.4914], ["Nb", 0.3374, 0.9521, 0.3023], ["O", 0.4344, 0.0472, 0.599], ["O", 0.6398, 0.3991, 0.8408], ["O", 0.8233, 0.8804, 0.6907], ["O", 0.7485, 0.0783, 0.021], ["Nb", 0.338, 0.4412, 0.3441], ["O", 0.7762, 0.637, 0.1248], ["Nb", 0.7556, 0.9949, 0.1439], ["Hf", 0.9171, 0.0012, 0.6003], ["O", 0.7006, 0.4579, 0.2803], ["O", 0.5315, 0.6739, 0.0378], ["O", 0.4331, 0.3022, 0.6121], ["O", 0.8886, 0.6947, 0.9151], ["O", 0.832, 0.3031, 0.1414], ["O", 0.229, 0.0326, 0.8492], ["O", 0.0009, 0.1615, 0.6024], ["Nb", 0.7743, 0.4575, 0.126], ["O", 0.5381, 0.9817, 0.3252], ["O", 0.2598, 0.3089, 0.4418], ["Nb", 0.484, 0.6916, 0.1983], ["O", 0.838, 0.2736, 0.4194], ["O", 0.1257, 0.9051, 0.0213], ["O", 0.2533, 0.5652, 0.6928], ["O", 0.3462, 0.8759, 0.4429], ["Nb", 0.2629, 0.3458, 0.9092], ["O", 0.4877, 0.0029, 0.9545], ["O", 0.6489, 0.8653, 0.0986], ["O", 0.515, 0.88, 0.7557], ["O", 0.6372, 0.4641, 0.0471], ["Nb", 0.9417, 0.743, 0.4216], ["O", 0.9274, 0.0452, 0.2026], ["O", 0.4785, 0.476, 0.7259], ["O", 0.5861, 0.685, 0.3205], ["Hf", 0.7009, 0.2533, 0.5188], ["O", 0.2621, 0.5336, 0.4821], ["O", 0.7621, 0.0626, 0.5161], ["Hf", 0.5375, 0.528, 0.9077], ["O", 0.712, 0.115, 0.2664], ["O", 0.8064, 0.6566, 0.4364], ["Nb", 0.3725, 0.1756, 0.5275], ["O", 0.0495, 0.2135, 0.3453], ["O", 0.388, 0.5686, 0.2306], ["O", 0.4496, 0.2335, 0.8619], ["O", 0.0203, 0.1737, 0.8617], ["O", 0.34, 0.8002, 0.9314], ["O", 0.0053, 0.7581, 0.2601], ["Nb", 0.0661, 0.5754, 0.2345], ["O", 0.9637, 0.9029, 0.4675], ["O", 0.0581, 0.6129, 0.4083], ["O", 0.938, 0.49, 0.2286], ["O", 0.179, 0.9524, 0.2706], ["O", 0.7868, 0.6592, 0.699], ["Nb", 0.1174, 0.1206, 0.7604], ["Nb", 0.7777, 0.7598, 0.0214], ["Nb", 0.2048, 0.8627, 0.8687], ["O", 0.2818, 0.2298, 0.0217], ["O", 0.0794, 0.6262, 0.0747], ["Hf", 0.6658, 0.7785, 0.7076], ["O", 0.5609, 0.674, 0.8195], ["O", 0.3787, 0.4609, 0.9347], ["Hf", 0.11, 0.5587, 0.5893], ["O", 0.0911, 0.7442, 0.8454], ["Hf", 0.9349, 0.7422, 0.7416], ["O", 0.619, 0.8524, 0.5419], ["Hf", 0.5158, 0.1639, 0.2691], ["O", 0.389, 0.824, 0.2003], ["O", 0.0566, 0.3985, 0.5472], ["Nb", 0.6696, 0.9528, 0.4224], ["O", 0.7, 0.8256, 0.8841], ["O", 0.5568, 0.2028, 0.4391], ["O", 0.2205, 0.2751, 0.7703], ["O", 0.4248, 0.3241, 0.2769], ["O", 0.361, 0.1116, 0.3695], ["O", 0.6596, 0.2119, 0.6862], ["Nb", 0.5451, 0.3071, 0.7495], ["O", 0.4569, 0.6947, 0.5983], ["O", 0.039, 0.9647, 0.7225], ["O", 0.011, 0.7134, 0.5836], ["Nb", 0.0165, 0.5579, 0.9273], ["Nb", 0.4328, 0.1401, 0.015], ["Hf", 0.405, 0.8705, 0.6176], ["O", 0.5483, 0.2134, 0.098], ["O", 0.2644, 0.849, 0.7055], ["O", 0.1289, 0.434, 0.942], ["O", 0.011, 0.5586, 0.756], ["O", 0.1892, 0.4678, 0.259]]}, "structure_after_r2scan": {"lattice_angstrom": [[10.977, -0.194, -0.121], [-0.194, 11.533, 0.216], [-0.121, 0.216, 11.259]], "sites_fractional": [["O", 0.702, 0.4086, 0.5535], ["Hf", 0.4668, 0.8184, 0.9168], ["Nb", 0.3972, 0.5715, 0.6381], ["Hf", 0.9016, 0.1967, 0.2642], ["O", 0.7772, 0.8996, 0.3455], ["O", 0.4045, 0.0778, 0.1598], ["O", 0.8495, 0.8722, 0.0657], ["Hf", 0.0292, 0.9134, 0.137], ["Hf", 0.6737, 0.5558, 0.4594], ["O", 0.8962, 0.4828, 0.0106], ["O", 0.2075, 0.1539, 0.576], ["O", 0.4883, 0.5178, 0.4822], ["Nb", 0.0833, 0.2542, 0.4885], ["Nb", 0.3429, 0.9544, 0.2732], ["O", 0.4047, 0.0532, 0.5978], ["O", 0.6656, 0.4285, 0.8368], ["O", 0.8111, 0.8455, 0.6851], ["O", 0.6672, 0.0593, 0.0482], ["Nb", 0.3585, 0.4541, 0.3717], ["O", 0.7747, 0.6388, 0.134], ["Nb", 0.7359, 0.9773, 0.1635], ["Hf", 0.9188, 0.9803, 0.6197], ["O", 0.7056, 0.4708, 0.3093], ["O", 0.5434, 0.6707, 0.0271], ["O", 0.4905, 0.2792, 0.5989], ["O", 0.8288, 0.6674, 0.8973], ["O", 0.8385, 0.3137, 0.1591], ["O", 0.2475, 0.026, 0.8104], ["O", 0.9983, 0.1548, 0.6163], ["Nb", 0.7705, 0.4645, 0.1555], ["O", 0.5522, 0.9843, 0.2945], ["O", 0.2591, 0.3189, 0.4521], ["Nb", 0.5149, 0.6995, 0.2079], ["O", 0.8866, 0.2612, 0.4291], ["O", 0.1021, 0.9154, 0.9864], ["O", 0.2467, 0.5813, 0.7126], ["O", 0.3344, 0.8863, 0.4236], ["Nb", 0.2459, 0.3285, 0.8997], ["O", 0.461, 0.977, 0.9687], ["O", 0.6365, 0.8351, 0.1338], ["O", 0.4744, 0.8794, 0.7495], ["O", 0.6342, 0.4618, 0.0621], ["Nb", 0.9597, 0.7582, 0.4185], ["O", 0.921, 0.0446, 0.1769], ["O", 0.472, 0.4529, 0.7267], ["O", 0.5958, 0.6964, 0.3479], ["Hf", 0.7357, 0.2441, 0.5242], ["O", 0.2747, 0.5344, 0.5069], ["O", 0.7833, 0.0623, 0.5333], ["Hf", 0.532, 0.5166, 0.9128], ["O", 0.7308, 0.1166, 0.2754], ["O", 0.8248, 0.6658, 0.4224], ["Nb", 0.3771, 0.1888, 0.5141], ["O", 0.076, 0.2039, 0.3333], ["O", 0.4287, 0.5606, 0.2438], ["O", 0.5233, 0.2152, 0.8523], ["O", 0.0978, 0.2085, 0.8821], ["O", 0.2884, 0.7817, 0.9083], ["O", 0.0098, 0.7687, 0.2501], ["Nb", 0.083, 0.5929, 0.2384], ["O", 0.9873, 0.9075, 0.483], ["O", 0.0895, 0.6426, 0.4119], ["O", 0.9503, 0.5049, 0.2462], ["O", 0.1813, 0.9579, 0.2287], ["O", 0.7089, 0.641, 0.6353], ["Nb", 0.1402, 0.1301, 0.7515], ["Nb", 0.7428, 0.7484, 0.0143], ["Nb", 0.1562, 0.8565, 0.837], ["O", 0.3196, 0.2065, 0.988], ["O", 0.0839, 0.6359, 0.0718], ["Hf", 0.6178, 0.7832, 0.6949], ["O", 0.5039, 0.6571, 0.7989], ["O", 0.3765, 0.4354, 0.9418], ["Hf", 0.1084, 0.5592, 0.5917], ["O", 0.038, 0.7337, 0.8339], ["Hf", 0.8752, 0.6769, 0.7206], ["O", 0.5952, 0.8918, 0.5462], ["Hf", 0.522, 0.1749, 0.2687], ["O", 0.3928, 0.8106, 0.1996], ["O", 0.0542, 0.4031, 0.5424], ["Nb", 0.6662, 0.982, 0.4269], ["O", 0.6562, 0.8181, 0.8757], ["O", 0.5947, 0.1567, 0.4437], ["O", 0.2589, 0.2898, 0.7464], ["O", 0.4528, 0.3268, 0.3335], ["O", 0.3674, 0.1101, 0.3655], ["O", 0.7245, 0.2234, 0.6983], ["Nb", 0.5967, 0.3161, 0.7402], ["O", 0.4516, 0.7233, 0.5895], ["O", 0.0299, 0.9825, 0.761], ["O", 0.9952, 0.6994, 0.588], ["Nb", 0.0136, 0.5579, 0.9309], ["Nb", 0.4742, 0.1361, 0.0014], ["Hf", 0.365, 0.8837, 0.6013], ["O", 0.555, 0.2384, 0.1068], ["O", 0.2097, 0.8432, 0.6719], ["O", 0.1277, 0.4429, 0.9347], ["O", 0.9825, 0.5361, 0.7507], ["O", 0.2094, 0.491, 0.276]]}, "run_times": ["r²SCAN and HSE06 on the channel's crystal in our DFT code (4 atoms): 11 s on 16 vCPUs (Intel Xeon).", "melt and quench of the insulator on the channel with PET-MAD, 10 runs (276 atoms): 835 to 1,958 s each on 16 vCPUs (AMD EPYC, Intel Xeon).", "r²SCAN relaxation of the stack in our DFT code, 10 runs (366 atoms): 348 to 1,530 s each on 16 vCPUs (AMD EPYC, Intel Xeon).", "melt, quench and vibrations of the glass with PET-MAD, on its energy's gradient, 6 runs (99 atoms): 2,327 to 3,731 s each on 4 vCPUs (AMD EPYC, Intel Xeon).", "r²SCAN relaxation of the glass in our DFT code, 6 runs (99 atoms): 388 to 841 s each on 16 vCPUs (AMD EPYC, Intel Xeon).", "levels of the glass in our DFT code, once with HSE06 and twice with dielectric-dependent PBE0, 6 runs (99 atoms): 376 to 937 s each on 16 vCPUs (AMD EPYC, Intel Xeon)."]}